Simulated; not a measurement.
{"formula": "Zr3Fe", "space_group": "C2/m", "property": "optical response and colour of a metal", "method": {"name": "r²SCAN", "program": "dft", "known_error": "In our tests on 21 metals, its reflectance near 633 nm missed the measured one by 4 percentage points in the median, but by 19 to 28 in copper, TiN and AuAl₂, and in an earlier test by 38 in VN."}, "notes": ["The spectrum is that of independent particles, without local fields or spin–orbit coupling. The free electrons' damping isn't calculated, but taken as 0.1 eV. The transitions between bands are smeared by 0.1 eV, and their lifetimes, which would smooth peaks and dips, are left out.", "A reflectance is a flat surface's at normal incidence, and the colour is that of its mirror reflection in daylight. They and ε are means over polarisations. The film is free-standing and has that mean ε, and the sunlight is AM1.5G. The sphere is far smaller than the wavelength, and a value for a range is a mean over photon energy.", "These are the figures of the magnetic order that is given, and can change much with that order. The plasma energy and colour can be far off if the moments are false.", "The lowest plasmon is taken as the first energy at which ε₁ rises through zero with an ε₂ under 2, or under 5 if that zero is sharp. The strongest peak of energy loss can lie far higher. Over 8 eV ε₁ often grazes zero, so the plasmon can be many eV wide, and another zero could have counted. Its energy hasn't been tested against measurement.", "The remaining notes are on the crystal's structure and ground state.", "r²SCAN puts the magnetic metals Cr, Fe and Co too low in energy beside many of their compounds, so one that has been made can seem unstable, most of all where that element is among its competing phases.", "r²SCAN can give a metal moments that are too large, or that the real one lacks, and can choose the wrong order."], "caution": "The crystal's structure or ground state is in some doubt; see the notes after the results.", "values": {"unscreened_plasma_energy_of_free_electrons_eV": 2.43, "least_unscreened_plasma_energy_over_polarisations_eV": 1.57, "polarisation_of_plasmon_and_onset": "in the direction in which the crystal conducts best", "lowest_plasmon_eV": 16.53, "interband_onset_eV": null, "reflectance_percent": {"450 nm": 55, "550 nm": 57, "633 nm": 58, "650 nm": 59}, "permittivity_at_633_nm": {"ε1": -1.2, "ε2": 25}, "interband_ε2": {"0.5 eV": 93, "0.75 eV": 60, "1 eV": 46, "1.25 eV": 35, "1.5 eV": 29, "2 eV": 25, "3 eV": 17, "5 eV": 9.4}, "plasmonic_quality_−ε1/ε2_at_633_nm": 0.05, "colour_CIELAB": {"L*": 80, "a*": 0, "b*": 2, "C*": 2}, "sunlight_absorbed_by_an_opaque_piece_percent": 39, "daylight_through_a_10_nm_film_percent": 19, "width_of_hyperbolic_range_eV": 0.0, "absorption_of_a_small_sphere_in_water_um2_per_um3": {"400 to 700 nm": 13, "700 to 1350 nm": 4.3}, "mean_interband_ε2_from_800_to_2500_nm": 49}, "structure": {"cell": {"a": 11.043, "b": 3.307, "c": 8.854, "beta": 91.85}, "sites": [["Zr", "4i", 0.0718, 0, 0.2599], ["Zr", "4i", 0.3594, 0, 0.4363], ["Zr", "4i", 0.3662, 0, 0.0535], ["Fe", "4i", 0.238, 0, 0.7635]], "relaxed_in": "r²SCAN", "starting_structure": "a measured one from the Crystallography Open Database"}, "ground_state": {"method": "r²SCAN", "program": "dft", "energy_above_hull_meV_per_atom": 77, "magnetic_order": "antiferromagnetic"}, "notes_on_the_results": {"notes": ["The free electrons' plasma energy is 2.43 eV (3.5 along b, 1.8 at 17° from c and 1.6 at 15° from a). The plasmon is given for light polarised in the direction in which the crystal conducts best. With the transitions between bands, the lowest plasmon lies at 16.53 eV, where that polarisation's ε₁ rises through zero and ε₂, with the free electrons' part, is 0.50.", "For light polarised in the direction in which the crystal conducts best, the ε₂ of the transitions between bands is already over 1 at 0.3 eV, the lowest energy that is looked at, so no onset is given. A clear window, in which it stays under 1 just above the plasmon, is looked for only where the plasmon lies under 5 eV.", "At 633 nm, by axis, ε is −2.3 + 27i nearly perpendicular to the ab plane, −2.0 + 24i along b and 0.68 + 25i at 8° from a. Depending on the polarisation, the reflectance runs from 57 to 60%, a contrast of 3 points.", "The absorption of a small sphere of it in water has no strong, clear peak between 0.5 and 5 eV, but rises to 57 μm² per μm³ by 5 eV. The sphere's plasmon needs ε₁ near −3.5 and a small ε₂.", "From 0.3 eV, the lowest energy that is looked at, to 1.09 eV, ε₁ is negative for one polarisation and positive for another, and that is the widest of several such stretches. But to count as hyperbolic it has to be larger in size than ε₂ in both, and no such range is 0.05 eV wide. Within that stretch it comes nearest at 0.35 eV, where ε is −71 + 151i along b and 28 + 131i at 15° from a.", "The remaining notes are on the crystal's structure and ground state.", "The crystal's relaxation began in space group Cmcm with 8 atoms in the primitive cell, and didn't keep that symmetry.", "Against the structure on which the magnetic orders were first compared, the lowest one's relaxation strains the crystal by up to 1.6% and shifts atoms by up to 0.12 Å."]}, "run_times": {"this_property": ["r²SCAN single point with independent-particle optics (16 atoms, 320 k-points, 173 empty bands, spin-polarised): 5.0 h on 16 vCPUs (AMD EPYC)."]}}